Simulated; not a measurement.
{"material": "amorphous SiO₂/largely crystalline HfO₂ with an oxide layer of 75% Sc and 25% Y", "family": "dipole layers between amorphous silica and largely crystalline hafnia", "design": {"dopant": "Y", "codopant": "Sc", "share": 75}, "added_cations_1e14_per_cm2": {"Sc": 5.44, "Y": 1.81}, "method": "Learned potentials made this structure. NEP89 quenched the two films, and PET-MAD relaxed them, and then, with every mass set to 25 u, melted the middle of the stack at 5000 K, held it at 3200 K for 4.5 ps, cooled it to 1400 K in 9 ps and then to 100 K, and relaxed it. r²SCAN at 500 eV (PAW, Γ point, dipole correction) then relaxed it for up to 12 steps, towards 0.12 eV/Å. Atoms tagged 0 stayed where the potentials put them, and those tagged 2 moved as one body. The undoped stacks' and crystalline oxides' values were calculated beforehand in the DFT code, with the same PAW files. A threshold shift is the vacuum step of a blank, which is the same stack with a layer of HfO₂, less this stack's.", "check_against_measurements": "This method missed its check: for six elements, differences between mean shifts were 0.32 V off, where 0.25 was allowed and predicting no change gives 0.44. That supports a large change's direction, and not its size. The other quantities are unchecked. Measured with Sc alone, in other stacks: −0.05 V for a whole film of its oxide, with fixed charge taken out (Adachi et al., ECS Transactions 11(4), 157, 2007). Measured with Y alone, in other stacks: −0.14 V for 0.1 nm of its oxide, and −0.22 V for 0.7 nm (Zheng et al., IEEE Transactions on Electron Devices, 2022).", "limits": "There is no silicon channel, gate metal or fixed charge, and the layer was put at the interface by hand. The potentials have no explicit long-range electrostatics. PET-MAD's energies favour large dipoles more than r²SCAN's do, so it probably exaggerates differences between layers. The slab's free faces can set its gap. The melt's height is fixed by an assumed volume for each oxide, which the added thickness mostly repeats.", "note": "This is one small glass. Its step scatters from glass to glass by 0.6 to 1.2 V, depending on the layer, so only the mean of many is a prediction. A state's shares are as the DFT code divides it among the atoms, and another division would give other shares.", "zero_of_the_shifts": "The blank only adds HfO₂ to HfO₂, which should shift nothing, yet its vacuum step lies 0.26 ± 0.05 V from that of the stack with no layer, for an unknown cause. So the zero of these shifts is unsure by about that much, and those from the blank were mostly more negative than the measured ones. This layer's mean shift is negative from the blank and positive from the stack with no layer, so the calculation doesn't show which way it moves a threshold.", "threshold_shift_of_all_cells_V": {"mean": -0.136, "standard_error": 0.066, "cells": 128, "mean_from_the_stack_with_no_layer": 0.129}, "r2SCAN": {"vacuum_step_hafnia_less_silica_eV": -2.085, "slab_gap_eV": 3.922, "highest_filled_state_shares": {"O": 0.94, "Si": 0.02, "Hf": 0.01, "Sc": 0.03, "Y": 0.0}, "lowest_empty_state_shares": {"O": 0.39, "Si": 0.0, "Hf": 0.53, "Sc": 0.08, "Y": 0.0}, "threshold_shift_V": 0.514, "largest_force_left_eV_per_angstrom": 0.074, "dopants": {"Sc": {"effective_coordination_number": 4.75, "oxygen_bond_angstrom": 2.066, "share_of_its_oxygens_on_Si": 0.42, "share_of_its_oxygens_on_Hf": 0.58}, "Y": {"effective_coordination_number": 5.97, "oxygen_bond_angstrom": 2.263, "share_of_its_oxygens_on_Si": 0.46, "share_of_its_oxygens_on_Hf": 0.62}}, "Si_O_Si_bridges": 42, "oxygens_on_one_Si": 12, "O_O_bonds": 0}, "structure_from_the_learned_potentials": {"cell_angstrom": [10.5, 10.5, 29.0], "elements": "O Si Si O O Si Si O O Si O O O O O O Si Si O O O O O Si O O O O O Si O O Si Si Si O O O O O Si O Si O O Si O Si O O O O O O Si Si Si O Si O Si O O O O O Si Si Si O O O O O O O Hf O O Hf Hf O Hf O Hf O O Hf O O O Hf O O Hf O Hf O O Hf O O O O Hf O O O Hf Hf O O O Hf O Hf O Hf O O O Hf O Hf O Hf O O O Hf O O Hf O O Hf O Hf O O O Hf O O O Sc O O O Sc Sc O Y O O Sc O O O Y Sc Sc O O", "tags": "01110110100100100000110011110000010110001101001101000110001101001101100012212112121121211212222111121122221221122221211121122112121112212211212211111111111111111111", "positions_angstrom": [[3.617, 1.126, 7.633], [10.183, 0.749, 12.356], [6.609, 0.365, 11.483], [7.453, 0.853, 10.157], [2.63, 7.328, 5.806], [6.756, 4.804, 11.199], [3.596, 0.842, 11.424], [6.095, 4.151, 6.044], [9.012, 7.596, 11.001], [1.507, 3.139, 6.429], [9.418, 0.23, 6.26], [2.013, 8.187, 10.293], [2.141, 4.634, 6.19], [0.182, 6.115, 6.252], [5.075, 0.336, 10.955], [10.441, 2.784, 6.097], [6.279, 2.517, 6.234], [1.749, 6.162, 6.582], [7.219, 9.412, 7.112], [8.988, 1.961, 8.183], [1.087, 1.372, 12.742], [8.729, 7.193, 15.988], [2.459, 2.173, 5.532], [8.832, 9.543, 7.213], [6.156, 3.4, 10.503], [4.445, 8.103, 11.414], [6.024, 6.174, 10.747], [2.255, 7.52, 12.837], [9.32, 8.074, 6.817], [2.61, 7.685, 8.902], [4.846, 8.746, 6.573], [6.202, 2.205, 7.833], [6.778, 5.261, 7.034], [8.61, 8.567, 12.202], [9.443, 6.507, 7.188], [9.85, 1.162, 10.79], [6.592, 1.265, 12.849], [1.699, 2.822, 8.024], [9.465, 6.393, 8.82], [7.808, 2.2, 5.782], [8.0, 6.536, 14.676], [6.533, 4.619, 12.792], [3.26, 8.761, 6.35], [0.38, 5.681, 11.112], [5.09, 1.649, 5.517], [9.194, 1.832, 6.558], [2.919, 1.614, 10.148], [2.854, 8.443, 11.681], [9.324, 9.931, 8.712], [8.343, 5.002, 10.851], [3.969, 6.852, 9.216], [2.619, 8.9, 7.828], [6.53, 4.688, 8.534], [9.81, 9.652, 12.505], [9.764, 1.342, 15.298], [3.077, 2.262, 8.66], [6.088, 8.315, 7.479], [6.265, 6.781, 6.989], [9.488, 6.13, 10.443], [3.736, 1.73, 12.774], [3.602, 1.123, 6.002], [2.768, 10.03, 11.891], [8.343, 5.433, 6.689], [1.749, 6.509, 8.19], [5.128, 9.784, 15.024], [8.373, 7.564, 13.482], [5.746, 3.326, 8.911], [8.924, 0.868, 9.457], [5.174, 7.383, 10.161], [5.972, 8.356, 9.112], [3.092, 10.142, 5.5], [4.138, 3.494, 8.76], [6.609, 1.051, 17.822], [0.209, 8.003, 21.477], [0.258, 9.754, 23.432], [4.175, 2.915, 18.925], [1.624, 9.752, 21.957], [9.489, 6.176, 19.474], [1.178, 9.775, 19.821], [6.873, 2.746, 21.975], [0.23, 7.803, 19.408], [5.461, 1.0, 21.487], [7.987, 2.65, 18.027], [1.405, 2.833, 19.874], [9.464, 4.496, 23.067], [0.91, 6.332, 16.112], [8.316, 9.75, 23.497], [0.198, 4.489, 19.252], [5.701, 3.006, 14.896], [7.984, 4.495, 21.689], [6.541, 6.341, 19.805], [6.872, 6.246, 21.975], [3.059, 9.75, 23.491], [8.318, 6.25, 23.497], [1.623, 2.751, 21.954], [9.08, 0.744, 18.389], [5.187, 7.951, 19.288], [0.475, 2.444, 15.52], [9.332, 4.416, 17.487], [6.876, 9.748, 21.971], [4.179, 6.082, 18.788], [6.621, 9.688, 19.786], [5.502, 2.746, 23.448], [5.457, 4.495, 21.489], [1.622, 6.252, 21.957], [2.739, 8.003, 21.673], [8.658, 5.022, 14.701], [7.987, 7.998, 21.684], [9.463, 7.998, 23.067], [2.896, 2.566, 17.258], [3.719, 4.384, 16.498], [5.458, 7.991, 21.488], [8.317, 2.745, 23.5], [9.465, 0.999, 23.066], [5.503, 6.244, 23.448], [5.179, 8.084, 15.889], [0.207, 4.501, 21.476], [5.248, 1.059, 19.291], [3.965, 0.774, 17.69], [6.391, 6.546, 15.021], [0.26, 2.752, 23.433], [10.496, 4.568, 15.748], [3.896, 8.29, 17.534], [4.206, 4.5, 23.069], [5.502, 9.748, 23.438], [2.782, 6.058, 17.12], [1.49, 6.232, 19.715], [2.741, 1.0, 21.671], [9.254, 8.439, 18.139], [4.206, 7.999, 23.069], [6.731, 4.357, 17.876], [6.445, 8.102, 17.605], [2.66, 9.833, 18.259], [2.737, 4.504, 21.673], [0.259, 6.25, 23.434], [0.203, 1.234, 19.409], [0.212, 1.006, 21.475], [4.207, 0.998, 23.068], [3.173, 1.96, 15.38], [6.614, 2.684, 19.836], [7.99, 0.998, 21.68], [5.391, 4.489, 19.338], [3.06, 2.751, 23.484], [3.06, 6.253, 23.488], [9.402, 2.908, 19.488], [7.717, 9.846, 18.138], [4.047, 9.692, 19.707], [0.779, 4.421, 13.915], [1.492, 1.046, 17.868], [4.729, 4.802, 14.59], [4.879, 1.23, 14.381], [1.331, 8.307, 17.699], [7.555, 3.022, 13.865], [7.247, 9.397, 11.88], [9.281, 1.426, 13.658], [10.33, 8.383, 16.306], [10.014, 10.29, 15.708], [3.799, 6.681, 15.492], [3.269, 4.473, 13.337], [7.966, 6.267, 17.965], [2.082, 2.7, 13.814], [1.679, 5.649, 12.618], [1.468, 4.252, 17.569], [8.475, 2.134, 15.98]]}, "structure_after_r2SCAN": {"cell_angstrom": [10.5, 10.5, 29.0], "elements": "O Si Si O O Si Si O O Si O O O O O O Si Si O O O O O Si O O O O O Si O O Si Si Si O O O O O Si O Si O O Si O Si O O O O O O Si Si Si O Si O Si O O O O O Si Si Si O O O O O O O Hf O O Hf Hf O Hf O Hf O O Hf O O O Hf O O Hf O Hf O O Hf O O O O Hf O O O Hf Hf O O O Hf O Hf O Hf O O O Hf O Hf O Hf O O O Hf O O Hf O O Hf O Hf O O O Hf O O O Sc O O O Sc Sc O Y O O Sc O O O Y Sc Sc O O", "tags": "01110110100100100000110011110000010110001101001101000110001101001101100012212112121121211212222111121122221221122221211121122112121112212211212211111111111111111111", "positions_angstrom": [[3.617, 1.126, 7.633], [10.268, 0.798, 12.188], [6.62, 0.392, 11.387], [7.503, 0.914, 10.122], [2.63, 7.328, 5.806], [6.756, 4.842, 11.14], [3.646, 0.859, 11.345], [6.095, 4.151, 6.044], [9.03, 7.642, 10.867], [1.507, 3.139, 6.429], [9.418, 0.23, 6.26], [2.038, 8.219, 10.293], [2.141, 4.634, 6.19], [0.182, 6.115, 6.252], [5.103, 0.351, 10.817], [10.441, 2.784, 6.097], [6.279, 2.517, 6.234], [1.749, 6.162, 6.582], [7.219, 9.412, 7.112], [8.988, 1.961, 8.183], [1.184, 1.346, 12.614], [8.873, 7.2, 15.699], [2.459, 2.173, 5.532], [8.832, 9.543, 7.213], [6.172, 3.415, 10.498], [4.45, 8.078, 11.425], [6.056, 6.206, 10.679], [2.217, 7.61, 12.831], [9.32, 8.074, 6.817], [2.61, 7.685, 8.902], [4.846, 8.746, 6.573], [6.202, 2.205, 7.833], [6.778, 5.261, 7.034], [8.639, 8.646, 12.029], [9.443, 6.507, 7.188], [9.951, 1.241, 10.652], [6.61, 1.291, 12.74], [1.699, 2.822, 8.024], [9.465, 6.393, 8.82], [7.808, 2.2, 5.782], [8.085, 6.563, 14.419], [6.465, 4.707, 12.728], [3.26, 8.761, 6.35], [0.408, 5.722, 11.031], [5.09, 1.649, 5.517], [9.194, 1.832, 6.558], [2.88, 1.596, 10.117], [2.873, 8.486, 11.677], [9.324, 9.931, 8.712], [8.361, 5.024, 10.883], [3.969, 6.852, 9.216], [2.619, 8.9, 7.828], [6.53, 4.688, 8.534], [9.843, 9.716, 12.322], [9.851, 1.455, 15.029], [3.077, 2.262, 8.66], [6.088, 8.315, 7.479], [6.265, 6.781, 6.989], [9.498, 6.146, 10.415], [3.839, 1.832, 12.612], [3.602, 1.123, 6.002], [2.866, 10.062, 11.901], [8.343, 5.433, 6.689], [1.749, 6.509, 8.19], [5.233, 9.864, 14.716], [8.418, 7.658, 13.299], [5.746, 3.326, 8.911], [8.957, 0.882, 9.413], [5.171, 7.4, 10.146], [5.972, 8.356, 9.112], [3.092, 10.142, 5.5], [4.138, 3.494, 8.76], [6.68, 1.198, 17.397], [0.293, 8.163, 21.04], [0.342, 9.914, 22.995], [4.245, 3.031, 18.628], [1.708, 9.913, 21.52], [9.576, 6.341, 19.089], [1.27, 9.917, 19.397], [6.956, 2.906, 21.539], [0.318, 7.963, 18.981], [5.545, 1.161, 21.05], [8.051, 2.812, 17.683], [1.503, 2.986, 19.423], [9.548, 4.657, 22.631], [1.007, 6.461, 15.685], [8.4, 9.91, 23.06], [0.256, 4.646, 18.849], [5.809, 3.079, 14.744], [8.068, 4.656, 21.252], [6.61, 6.492, 19.404], [6.956, 6.407, 21.538], [3.143, 9.911, 23.055], [8.402, 6.41, 23.06], [1.707, 2.912, 21.518], [9.13, 0.895, 18.043], [5.278, 8.115, 18.884], [0.542, 2.554, 15.273], [9.383, 4.551, 17.144], [6.96, 9.908, 21.534], [4.248, 6.27, 18.43], [6.712, 9.848, 19.351], [5.586, 2.906, 23.011], [5.541, 4.656, 21.052], [1.706, 6.413, 21.52], [2.822, 8.163, 21.236], [8.741, 5.065, 14.361], [8.071, 8.158, 21.247], [9.546, 8.159, 22.63], [2.951, 2.74, 16.982], [3.855, 4.527, 16.284], [5.542, 8.152, 21.052], [8.401, 2.906, 23.064], [9.548, 1.159, 22.629], [5.587, 6.404, 23.011], [5.275, 8.16, 15.536], [0.291, 4.661, 21.039], [5.344, 1.194, 18.876], [4.053, 0.928, 17.305], [6.503, 6.576, 14.825], [0.344, 2.912, 22.996], [10.571, 4.684, 15.422], [3.993, 8.435, 17.143], [4.29, 4.66, 22.633], [5.586, 9.908, 23.002], [2.851, 6.216, 16.748], [1.576, 6.385, 19.284], [2.825, 1.16, 21.234], [9.352, 8.604, 17.736], [4.29, 8.159, 22.633], [6.788, 4.515, 17.481], [6.546, 8.242, 17.215], [2.756, 9.978, 17.847], [2.821, 4.665, 21.236], [0.342, 6.41, 22.997], [0.283, 1.376, 18.988], [0.296, 1.166, 21.038], [4.291, 1.159, 22.631], [3.236, 2.127, 15.129], [6.708, 2.835, 19.418], [8.073, 1.158, 21.244], [5.423, 4.651, 18.9], [3.144, 2.911, 23.047], [3.144, 6.413, 23.052], [9.491, 3.051, 19.123], [7.8, 9.999, 17.671], [4.12, 9.843, 19.31], [0.859, 4.445, 13.626], [1.567, 1.164, 17.468], [4.866, 4.871, 14.317], [4.955, 1.334, 14.24], [1.442, 8.419, 17.277], [7.613, 3.071, 13.645], [7.246, 9.422, 11.755], [9.35, 1.531, 13.407], [10.441, 8.458, 15.895], [10.074, 10.398, 15.416], [3.89, 6.767, 15.134], [3.364, 4.556, 13.096], [8.029, 6.405, 17.613], [2.172, 2.781, 13.556], [1.792, 5.719, 12.441], [1.517, 4.422, 17.166], [8.55, 2.242, 15.678]]}, "run_times": ["melt and quench of 2 cells with the learned potential PET-MAD, 64 runs (164 atoms): 3,015 to 5,520 s each on 4 vCPUs (AMD EPYC, Intel Xeon).", "r²SCAN relaxation, 128 runs (164 atoms): 101 to 997 s each on 16 vCPUs (AMD EPYC, Intel Xeon).", "HSE06 single point, 4 runs (164 atoms): 421 to 898 s each on 16 vCPUs (AMD EPYC, Intel Xeon)."]}